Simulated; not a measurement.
{"formula": "RbLiZnBr4", "space_group": "P2_1/m", "property": "effective masses", "method": {"name": "r²SCAN+rVV10 without spin–orbit coupling or phonons, as the bare bands' conductivity masses, averaged over each edge's carriers at 300 K", "program": "The DFT code and BoltzTraP2 26.3.1", "known_error": "In our tests against HSE06 with spin–orbit coupling, r²SCAN's mean masses were 8% off for the electrons of 12 semiconductors and 13% off for the holes of nine, which were mostly too light."}, "notes": ["A carrier's mass is the harmonic mean over directions.", "The distance to the next band is the least at one k-point, among the states within 0.1 eV of the edge.", "Values are capped at 50 mₑ. A heavier mass is only rough, and the interpolation's noise can make it far too light.", "Coordinates of k are in the reciprocal axes of the conventional cell.", "The remaining notes are on the crystal's structure and ground state.", "The gap of a halide in r²SCAN+rVV10 is typically 25 to 35% too narrow, by our tests."], "values": {"electron_mass_mₑ": 0.41, "electron_masses_by_direction_mₑ": {"along b": 0.38, "at 2° from [101]": 0.39, "at 21° from a": 0.46}, "electron_density_of_states_mass_mₑ": 0.4, "effective_density_of_conduction_states_at_300_K_per_cm3": 6.3e+18, "conduction_bottom_at": "Γ", "distance_to_the_next_conduction_band_eV": 1.16, "hole_mass_mₑ": 1.4, "hole_masses_by_direction_mₑ": {"along b": 0.55, "along a": 3.5, "normal to the ab plane": "over 50"}, "hole_density_of_states_mass_mₑ": 3.0, "effective_density_of_valence_states_at_300_K_per_cm3": 1.3e+20, "valence_top_at": "zone-boundary point k = (0, 0, 0.5)", "distance_to_the_next_valence_band_eV": 0.32}, "structure": {"cell": {"a": 6.363, "b": 7.482, "c": 9.094, "beta": 106.09}, "sites": [["Rb", "2e", 0.237, 0.25, 0.0771], ["Li", "2e", 0.3009, 0.25, 0.6518], ["Zn", "2e", 0.8141, 0.25, 0.6737], ["Br", "2e", 0.5092, 0.25, 0.4538], ["Br", "2e", 0.6464, 0.25, 0.8884], ["Br", "4f", 0.0644, 0.0018, 0.7203]], "relaxed_in": "r²SCAN+rVV10", "starting_structure": "a calculated one from the Alexandria database"}, "ground_state": {"method": "r²SCAN+rVV10", "program": "dft", "energy_above_hull_meV_per_atom": 29, "magnetic_order": "none"}, "notes_on_the_results": {"notes": ["The valence band comes within 0.02 eV of its top at Γ too.", "Holes, whose edge lies at the zone-boundary point k = (0, 0, 0.5): 0.55 mₑ along b, 3.51 along a and 170 normal to the ab plane, with a harmonic mean of 1.42. Their band comes within 0.02 eV of that edge at Γ, where the gap counts as direct. Their density-of-states mass, with all bands and valleys, is 3.04 mₑ. At the edge's own wavevector, the next band lies 0.39 eV lower. Among the states within 0.1 eV of the edge, that vertical distance falls to about 0.32 eV."]}, "run_times": {"this_property": ["r²SCAN+rVV10 single point with band energies, 5 runs (14 atoms, 24 k-points): from 13 s (bands at 48 k-points) to 21 s (bands at 320 k-points) on 16 vCPUs (Intel Xeon), summing to 79 s.", "r²SCAN+rVV10 single point with band energies (14 atoms, 24 k-points, bands at 5 k-points): 12 s on 4 vCPUs (Intel Xeon).", "BoltzTraP2, band interpolation and Boltzmann transport (14 atoms, 4 bands, 464 irreducible k-points): 16 s on 4 vCPUs (Intel Xeon).", "Together these used 23 vCPU-minutes."]}}